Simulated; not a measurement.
{"formula": "Rb2LaGaO4", "space_group": "I-4", "property": "band gap", "method": {"name": "HSE06, without phonons or spin–orbit coupling, but for the values that name the coupling", "program": "dft", "known_error": "In our tests on crystals other than halides to which it gave 4 to 6 eV, HSE06 missed 14 measured band gaps by 0.4 eV on average, nearly always too narrow, and 28 edges of absorption by as much, either way."}, "notes": ["HSE06's band edges were sought on its k-mesh, at points where the ground state's bands lie at or near their edges, and where its own levels pointed to a narrower gap. So a place that symmetry doesn't fix is usually taken from those bands, and is only rough.", "Coordinates of k are in the reciprocal axes of the conventional cell."], "structure": {"cell": {"a": 6.173, "c": 8.362}, "sites": [["Rb", "2a", 0, 0, 0], ["Rb", "2c", 0, 0.5, 0.25], ["La", "2b", 0, 0, 0.5], ["Ga", "2d", 0, 0.5, 0.75], ["O", "8g", 0.1435, 0.2843, 0.6356]], "relaxed_in": "r²SCAN", "starting_structure": "a calculated one from the Alexandria database"}, "values": {"band_gap_eV": 4.5, "gap_type": "indirect", "valence_top_at": "near k = (0.03, 0.56, 0)", "conduction_bottom_at": "Γ", "least_direct_gap_eV": 4.65, "least_direct_gap_at": "Γ", "band_gap_with_spin_orbit_eV": 4.47}, "ground_state": {"method": "r²SCAN", "program": "dft", "energy_above_hull_meV_per_atom": 83, "band_gap_eV": 3.57, "magnetic_order": "none"}, "notes_on_the_results": {"notes": ["The gap with spin–orbit coupling is HSE06's, less the 0.03 eV that the coupling takes from the gap in r²SCAN on this structure."]}, "run_times": {"this_property": ["HSE06 single point with band energies (8 atoms, 3×3×3 k-mesh, bands at 5 k-points): 13 s on 16 vCPUs (Intel Xeon).", "r²SCAN+SOC single point with band energies (8 atoms, 4×4×4 k-mesh, with a search for the band edges over many further k-points): 16 s on 16 vCPUs (Intel Xeon).", "Together these used 7.7 vCPU-minutes.", "Of these, the runs added for a study of the band edges with spin–orbit coupling (methods run: r²SCAN+SOC) used 4.3 vCPU-minutes.", "A calculation may also rest on runs that weren't added for it."]}}